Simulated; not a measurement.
{"formula": "Ca6ZnGa5", "space_group": "Cmmm", "property": "orbital make-up of the electronic states", "method": {"name": "r²SCAN, with Löwdin's projections of the states", "program": "our DFT code", "known_error": "In our tests on 61 crystals, our DFT code and VASP agreed within 0.05 eV on a centre and 1 point on a share nine times in ten, but another choice of orbitals often changes a share by 10 to 60% of itself, and typically moves a centre by 0.1 eV, or by 0.3 for an early metal's d and 0.7 for a metal's p."}, "notes": ["Our DFT code projects the states on free atoms' orbitals, made orthogonal by Löwdin's method, and our own script averages over energy, so counts and shares are approximate.", "A shell's centre is the mean energy of the middle 80% of its filled states, over all its element's atoms, and its marks are the means around their 10% and 90% points. Its count includes its share of the bonds, so a formally empty shell has one too.", "In our tests against measurement (in arXiv:1505.05245 and arXiv:2007.11150), r²SCAN put the d states of Zn and Cd 1.6 to 3.2 eV too high.", "Energies are from the Fermi level, and states are counted down to −17 eV. A shell may have gaps between its marks, so its centre is a mean and needn't be a level. Weight in a distant band can pull a mark far out, and the centre too.", "Densities of states are of both spins, and are converged to about 5%, except beside narrow peaks and in dips. Those at the Fermi level are averaged over about 0.1 eV, so beside a steep edge they take in its tail.", "The rest of the states lies in shells that aren't named, such as most elements' outer s, or in no orbital, as between the atoms. Most metals' empty p shells aren't projected on, so their neighbours' counts and shares take in part of that weight.", "The empty d shell of Ca is projected on for the shares, and not for the counts.", "The d shell of Ca is wide enough to take in part of the neighbours' states, so its weight at the Fermi level can be too high."], "values": {"filled_shells": {"Zn 3d": {"electrons_per_atom": 10.0, "centre_eV": -7.25, "lower_mark_eV": -7.3, "upper_mark_eV": -7.2}, "Ga 4s": {"electrons_per_atom": 1.6, "centre_eV": -5.83, "lower_mark_eV": -7.1, "upper_mark_eV": -3.1}, "Ga 4p": {"electrons_per_atom": 2.8, "centre_eV": -1.42, "lower_mark_eV": -4.0, "upper_mark_eV": -0.4}}, "states_at_the_fermi_level_per_eV_per_atom": 0.45, "mean_states_per_eV_per_atom_in_ranges_from_the_fermi_level": {"−1.5 to 0 eV": 0.63, "−0.3 to 0 eV": 0.46, "0 to 0.3 eV": 0.44, "0 to 1.5 eV": 0.43}, "shares_at_the_fermi_level_percent": {"Ga 4p": 50, "Ca 3d": 37, "Ga 4s": 3, "the rest": 9}, "states_at_the_fermi_level_per_eV_per_atom_of_its_element": {"Ca 3d": 0.33, "Zn 3d": 0.007, "Ga 4s": 0.036, "Ga 4p": 0.54}}, "structure": {"cell": {"a": 5.139, "b": 15.421, "c": 7.352}, "sites": [["Ca", "4k", 0, 0, 0.2503], ["Ca", "8n", 0, 0.3332, 0.25], ["Zn", "2b", 0.5, 0, 0], ["Ga", "2c", 0.5, 0, 0.5], ["Ga", "4i", 0, 0.1652, 0], ["Ga", "4j", 0, 0.1664, 0.5]], "relaxed_in": "r²SCAN", "starting_structure": "a calculated one from the Alexandria database"}, "ground_state": {"method": "r²SCAN", "program": "our DFT code", "energy_above_hull_meV_per_atom": 58, "magnetic_order": "none"}, "notes_on_the_results": {"notes": ["Within 1.5 eV of the Fermi level the density of states, per eV and atom and averaged over about 0.1 eV, is highest (0.93) at −1.30 eV. It stays above half of that from −1.73 to −0.58 eV, which reaches beyond those 1.5 eV. Within 1.5 eV of the Fermi level it is lowest (0.38) at +0.60 eV."]}, "run_times": {"this_property": ["Our DFT code, r²SCAN single point with density of states, 2 runs (12 atoms, 245 k-points, 1,764-point k-mesh for the density of states): 44 to 47 s each on 16 vCPUs (AMD EPYC).", "Of these, the runs added for the analysis of the shells (methods run: r²SCAN) used 13 vCPU-minutes.", "Of these, the runs added for the analysis of the Fermi level (methods run: r²SCAN) used 12 vCPU-minutes.", "A calculation may also rest on runs that weren't added for it."]}}